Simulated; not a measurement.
{"formula": "DyHoO2Te", "space_group": "P2_1/m", "property": "electric field gradients and quadrupole couplings", "method": {"name": "r²SCAN", "program": "our DFT code", "known_error": "In our tests on 74 crystals, 83 quadrupole couplings of various elements lay typically 10% from the measured ones, and within 25% four times in five, though small ones can be far off."}, "notes": ["The gradients are for atoms at rest. Vzz is the tensor's principal value of largest size. A coupling is the size of eQVzz/h, for the isotope's tabulated quadrupole moment Q (Stone, IAEA, INDC(NDS)-0833, 2021). A site's number counts its element's sites in the structure's order.", "Spin–orbit coupling is left out, which can move the gradients at and beside Te. In our tests it moved some heavy elements' by next to nothing, and Bi's in Bi₂Se₃ by over half.", "Any hyperfine field from the 4f moments of Dy and Ho is left out.", "The remaining notes are on the crystal's structure and ground state.", "Dy and Ho are calculated as trivalent, with their 4f electrons held in the core, so those moments and levels are left out. Their PAW files are pslibrary's, regenerated with an added f projector that was set by agreement with VASP.", "The gap in r²SCAN is usually too narrow, but the 4f levels that are left out, above all Pr's and Tb's, can really lie inside a wide gap, and make the real one narrower still.", "With spin–orbit coupling a gap in r²SCAN is usually too narrow, so it needn't be nearer the real one than the gap without.", "The ground state's values with spin–orbit coupling are our DFT code's without it, plus the changes that VASP finds in r²SCAN, since our DFT code can't add it with our PAW files that hold 4f electrons in the core."], "caution": "The crystal's structure or ground state is in some doubt; see the notes after the results.", "structure": {"cell": {"a": 6.74, "b": 4.039, "c": 7.683, "beta": 106.46}, "sites": [["Dy", "2e", 0.1675, 0.25, 0.4213], ["Ho", "2e", 0.1617, 0.25, 0.9114], ["O", "2e", 0.9814, 0.25, 0.6233], ["O", "2e", 0.9928, 0.25, 0.1206], ["Te", "2e", 0.5474, 0.25, 0.2594]], "relaxed_in": "r²SCAN", "starting_structure": "a calculated one from the Alexandria database"}, "values": {"sites": {"Dy": {"Vzz_1e21_V_per_m2": null}, "Ho": {"Vzz_1e21_V_per_m2": null}, "O1": {"Vzz_1e21_V_per_m2": 1.06, "asymmetry": 0.7, "Vzz_axis": "at 89° to its shortest bond (to Ho)", "isotope": "17O", "quadrupole_coupling_size_MHz": 0.654, "highest_NQR_line_MHz": 0.182}, "O2": {"Vzz_1e21_V_per_m2": 1.06, "asymmetry": 0.66, "Vzz_axis": "at 88° to its shortest bond (to Ho)", "isotope": "17O", "quadrupole_coupling_size_MHz": 0.655, "highest_NQR_line_MHz": 0.183}, "Te": {"Vzz_1e21_V_per_m2": 5.24, "asymmetry": 0.69}}}, "ground_state": {"method": "r²SCAN", "program": "our DFT code", "energy_above_hull_meV_per_atom": 0, "magnetic_order_without_4f_moments": "none"}, "notes_on_the_results": {"notes": ["In 10²¹ V/m², Vzz comes out as +12.8 (asymmetry 0.16) at Dy and +12.6 (asymmetry 0.67) at Ho. That isn't given as a value, since the 4f electrons are frozen as a round shell, which leaves out their own gradient.", "By Löwdin's projections, O1's p orbital along the axis of Vzz holds 1.66 electrons, and the two across it 1.66 each on average; O2's p orbital along the axis of Vzz holds 1.66 electrons, and the two across it 1.66 each on average. These counts move charge from anions to cations, so they compare only between sites with like neighbours, and to about 0.03 electron. In our tests an imbalance of under 0.2 electron followed the gradient poorly.", "The remaining notes are on the crystal's structure and ground state.", "The ground state's band edges weren't searched for again with spin–orbit coupling, so its gap with that may be too wide."]}, "run_times": {"this_property": ["Our DFT code, r²SCAN single point with electric field gradients (10 atoms, 200 k-points): 22 s on 4 vCPUs (Intel Xeon).", "Our DFT code, r²SCAN single point (10 atoms, 200 k-points): 29 s on 4 vCPUs (Intel Xeon).", "Together these used 3.4 vCPU-minutes."]}}